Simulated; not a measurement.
{"formula": "Zr2RhGa3", "space_group": "Cm", "property": "orbital make-up of the electronic states", "method": {"name": "r²SCAN, with Löwdin's projections of the states", "program": "our DFT code", "known_error": "In our tests on 61 crystals, our DFT code and VASP agreed within 0.05 eV on a centre and 1 point on a share nine times in ten, but another choice of orbitals often changes a share by 10 to 60% of itself, and typically moves a centre by 0.1 eV, or by 0.3 for an early metal's d and 0.7 for a metal's p."}, "notes": ["Our DFT code projects the states on free atoms' orbitals, made orthogonal by Löwdin's method, and our own script averages over energy, so counts and shares are approximate.", "A shell's centre is the mean energy of the middle 80% of its filled states, over all its element's atoms, and its marks are the means around their 10% and 90% points. Its count includes its share of the bonds, so a formally empty shell has one too.", "Energies are from the Fermi level, and states are counted down to −12 eV, or −17 for Zr 4d, Ga 4s and Ga 4p. A shell may have gaps between its marks, so its centre is a mean and needn't be a level. Weight in a distant band can pull a mark far out, and the centre too.", "Densities of states are of both spins, and are converged to about 5%, except beside narrow peaks and in dips. Those at the Fermi level are averaged over about 0.1 eV, so beside a steep edge they take in its tail.", "The rest of the states lies in shells that aren't named, such as most elements' outer s, or in no orbital, as between the atoms. Most metals' empty p shells aren't projected on, so their neighbours' counts and shares take in part of that weight."], "values": {"filled_shells": {"Zr 4d": {"electrons_per_atom": 3.0, "centre_eV": -2.11, "lower_mark_eV": -5.9, "upper_mark_eV": -0.3}, "Rh 4d": {"electrons_per_atom": 8.3, "centre_eV": -2.73, "lower_mark_eV": -4.2, "upper_mark_eV": -1.1}, "Ga 4s": {"electrons_per_atom": 1.0, "centre_eV": -7.1, "lower_mark_eV": -9.5, "upper_mark_eV": -2.8}, "Ga 4p": {"electrons_per_atom": 2.3, "centre_eV": -3.22, "lower_mark_eV": -7.4, "upper_mark_eV": -0.7}}, "states_at_the_fermi_level_per_eV_per_atom": 0.59, "mean_states_per_eV_per_atom_in_ranges_from_the_fermi_level": {"−1.5 to 0 eV": 0.64, "−0.3 to 0 eV": 0.62, "0 to 0.3 eV": 0.59, "0 to 1.5 eV": 0.47}, "shares_at_the_fermi_level_percent": {"Zr 4d": 57, "Ga 4p": 18, "Rh 4d": 18, "Ga 4s": 2, "the rest": 4}, "states_at_the_fermi_level_per_eV_per_atom_of_its_element": {"Zr 4d": 1.01, "Rh 4d": 0.63, "Ga 4s": 0.021, "Ga 4p": 0.21}}, "structure": {"cell": {"a": 9.871, "b": 4.259, "c": 6.518, "beta": 130.79}, "sites": [["Zr", "2a", 0, 0, 0], ["Zr", "2a", 0.0758, 0, 0.5783], ["Rh", "2a", 0.3685, 0, 0.5728], ["Ga", "2a", 0.3707, 0, 0.1765], ["Ga", "2a", 0.6918, 0, 0.9663], ["Ga", "2a", 0.7032, 0, 0.4133]], "relaxed_in": "r²SCAN", "starting_structure": "a calculated one from the Alexandria database"}, "ground_state": {"method": "r²SCAN", "program": "our DFT code", "energy_above_hull_meV_per_atom": 61, "magnetic_order": "none"}, "notes_on_the_results": {"notes": ["Within 1.5 eV of the Fermi level the density of states, per eV and atom and averaged over about 0.1 eV, is highest (0.78) at the lower end of that range. Within 1.5 eV of the Fermi level it is lowest (0.38) at +0.50 eV."]}, "run_times": {"this_property": ["Our DFT code, r²SCAN single point with density of states (6 atoms, 10×10×10 k-mesh, 18×18×18 k-mesh for the density of states): 77 s on 16 vCPUs (AMD EPYC)."]}}